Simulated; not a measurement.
{"formula": "Nb6VAl", "space_group": "Pm-3", "property": "relaxed structure and formation energy", "method": {"name": "r²SCAN", "program": "dft", "known_error": "On magnetic metals in our tests, it missed measured formation enthalpies by 0.08 eV per atom and volumes by 2% on average. Its competing phases and elements may have used any of our builds. Put on one zero, their energies agreed within 0.13 meV per atom in nine of ten, but about one magnetic run in fifty ended in another state."}, "notes": ["A learned potential took the relaxation's first steps, and DFT finished it. No distortion of lower symmetry was looked for, except any that an order of spins or orbitals brings, so the crystal may be unstable against one.", "The hull is built from a list of measured and predicted phases of these elements, in the same method. Most of those were relaxed by a learned potential and then loosely by DFT, which in a few left the potential's cell as it was.", "In our tests the cohesive energies of 22 transition metals missed by 0.4 eV per atom on average, and a compound carries its elements' errors in proportion.", "The states at the Fermi level are averaged over about 0.1 eV.", "The formation energy is relative to bcc Nb, bcc V and fcc Al.", "Our list of phases has no other structure of this formula, so none was compared.", "r²SCAN can give a metal moments that are too large, or that the real one lacks, and can choose the wrong order."], "caution": "Some of these results are doubtful; see the notes after them.", "values": {"formation_energy_eV_per_atom": -0.125, "energy_above_hull_meV_per_atom": 24, "cohesive_energy_eV_per_atom": 5.98, "band_gap_eV": 0.0, "states_at_fermi_level_per_eV_per_atom": 0.86, "unenhanced_sommerfeld_coefficient_mJ_per_K2_per_mol_of_atoms": 2.03, "density_g_per_cm3": 7.61, "volume_Å3_per_atom": 17.33, "magnetic_order": "ferromagnetic", "kind_of_order_is_decided_in_this_method": false, "net_moment_μB_per_formula_unit": 1.24, "dimensions_of_bonding": 3, "is_polar": false, "nearest_neighbours_Å": {"Nb–Nb": 2.54, "Nb–V": 2.88, "Nb–Al": 2.9}, "neighbours": {"Nb": "10 Nb (1 at 2.54, 1 at 2.64 and 8 at 3.17 Å), 2 V at 2.88 Å and 2 Al at 2.90 Å", "V": "12 Nb at 2.88 Å [icosahedron]", "Al": "12 Nb at 2.90 Å [icosahedron]"}, "lowest_mixture_of_other_formulas": [{"formula": "Nb", "share_of_atoms": 0.562}, {"formula": "NbV2Al", "space_group": "Fm-3m", "share_of_atoms": 0.25, "formation_energy_eV_per_atom": -0.335, "structure_is_by_analogy": true}, {"formula": "Nb2Al", "space_group": "P4_2/mnm", "share_of_atoms": 0.188, "formation_energy_eV_per_atom": -0.349, "structure_is_from": "the Materials Project"}], "energy_above_that_mixture_meV_per_atom": 24}, "structure": {"cell": {"a": 5.175}, "sites": [["Nb", "6f", 0.2454, 0, 0.5], ["V", "1a", 0, 0, 0], ["Al", "1b", 0.5, 0.5, 0.5]], "relaxed_in": "r²SCAN", "before_relaxation": {"source": "a calculated one from the Alexandria database", "space_group": "Pm-3", "cell": {"a": 5.197}, "sites": [["Nb", "6f", 0.2462, 0, 0.5], ["V", "1a", 0, 0, 0], ["Al", "1b", 0.5, 0.5, 0.5]]}}, "notes_on_the_results": {"notes": ["The magnetic order is undecided, since the lowest states are too close to rank with confidence."]}, "run_times": {"relaxation_and_ground_state": ["The learned potential PET-OMat, first guess at the structure, which DFT may not use (8 atoms): 9 s on 4 vCPUs (AMD EPYC).", "r²SCAN single point, 7 runs: from 11 s (8 atoms, 5×5×5 k-mesh, spin-polarised) to 45 s (8 atoms, 1,024 k-points, spin-polarised) on 4 vCPUs (Intel Xeon), summing to 2.9 min.", "r²SCAN single point, 5 runs (spin-polarised): from 13 s (16 atoms, 128 k-points, light settings) to 2.5 min (32 atoms, 256 k-points) on 16 vCPUs, summing to 4.5 min.", "r²SCAN relaxation, 3 runs (spin-polarised): from 10 s (8 atoms, 250 k-points, 4 steps) to 58 s (32 atoms, 72 k-points, 5 steps) on 16 vCPUs, summing to 1.8 min.", "r²SCAN single point with band energies (8 atoms, 1,024 k-points, bands at 100 k-points, spin-polarised): 20 s on 16 vCPUs (Intel Xeon).", "Together these used 2.0 vCPU-hours."]}}